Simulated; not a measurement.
{"formula": "KAu2SbS4", "space_group": "I222", "property": "effective masses", "method": {"name": "r²SCAN+rVV10 without spin–orbit coupling or phonons, as the bare bands' conductivity masses, averaged over each edge's carriers at 300 K", "program": "The DFT code and BoltzTraP2 26.3.1", "known_error": "In our tests against HSE06 with spin–orbit coupling, r²SCAN's mean masses were 8% off for the electrons of 12 semiconductors and 13% off for the holes of nine, which were mostly too light."}, "notes": ["A carrier's mass is the harmonic mean over directions.", "The distance to the next band is the least at one k-point, among the states within 0.1 eV of the edge.", "Spin–orbit coupling on its heavy atoms can change the masses markedly.", "Coordinates of k are in the reciprocal axes of the conventional cell.", "The remaining notes are on the crystal's structure and ground state.", "Without spin–orbit coupling, a narrow gap in r²SCAN+rVV10 of a compound of Sb, Te, Hg or Tl can be too wide as well as too narrow."], "structure": {"cell": {"a": 6.398, "b": 8.044, "c": 8.287}, "sites": [["K", "2a", 0, 0, 0], ["Au", "4j", 0, 0.5, 0.1799], ["Sb", "2c", 0, 0, 0.5], ["S", "8k", 0.2091, 0.1712, 0.3297]], "relaxed_in": "r²SCAN+rVV10", "starting_structure": "a calculated one from the Alexandria database"}, "values": {"electron_mass_mₑ": 1.1, "electron_masses_by_direction_mₑ": {"along a": 0.91, "along b": 1.1, "along c": 1.4}, "electron_density_of_states_mass_mₑ": 2.1, "effective_density_of_conduction_states_at_300_K_per_cm3": 7.5e+19, "conduction_bottom_at": "Γ", "distance_to_the_next_conduction_band_eV": 0.97, "hole_mass_mₑ": 0.64, "hole_masses_by_direction_mₑ": {"along b": 0.39, "along c": 0.65, "along a": 1.8}, "hole_density_of_states_mass_mₑ": 0.77, "effective_density_of_valence_states_at_300_K_per_cm3": 1.7e+19, "valence_top_at": "zone-boundary point k = (0, 0, 1)", "distance_to_the_next_valence_band_eV": 0.77}, "ground_state": {"method": "r²SCAN+rVV10", "program": "dft", "energy_above_hull_meV_per_atom": 68, "magnetic_order": "none"}, "run_times": {"this_property": ["r²SCAN+rVV10 single point with band energies (8 atoms, 45 k-points, bands at 51 k-points): 17 s on 4 vCPUs (Intel Xeon).", "r²SCAN+rVV10 single point with band energies, 5 runs (8 atoms, 45 k-points): from 12 s (bands at 92 k-points) to 30 s (bands at 320 k-points) on 16 vCPUs (Intel Xeon), summing to 1.7 min.", "BoltzTraP2, band interpolation and Boltzmann transport (8 atoms, 2 bands, 648 irreducible k-points): 22 s on 4 vCPUs (AMD EPYC).", "Together these used 29 vCPU-minutes."]}}